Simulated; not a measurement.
{"formula": "MgNiRh", "space_group": "Imma", "property": "electric field gradients and quadrupole couplings", "method": {"name": "r²SCAN", "program": "our DFT code", "known_error": "In our tests on 74 crystals, 83 quadrupole couplings of various elements lay typically 10% from the measured ones, and within 25% four times in five, though small ones can be far off."}, "notes": ["The gradients are for atoms at rest. Vzz is the tensor's principal value of largest size. A coupling is the size of eQVzz/h, for the isotope's tabulated quadrupole moment Q (Stone, IAEA, INDC(NDS)-0833, 2021).", "The gradient at Ni is less sure than the known error says. In our repeats of gradients over 0.3 × 10²¹ V/m² that passed our other checks, our DFT code's and VASP's sizes differed by over a quarter at 17 of 48 sites of Ni and 12 of 44 of Ir, against 4% of all others."], "caution": "Some of these results are doubtful; see the notes after them.", "values": {"sites": {"Mg": {"Vzz_1e21_V_per_m2": 0.56, "asymmetry": 0.99, "isotope": "25Mg", "quadrupole_coupling_size_MHz": 2.68, "highest_NQR_line_MHz": 0.709}, "Ni": {"Vzz_1e21_V_per_m2": -0.94, "asymmetry": 0.32, "isotope": "61Ni", "quadrupole_coupling_size_MHz": 3.69, "highest_NQR_line_MHz": 1.88}, "Rh": {"Vzz_1e21_V_per_m2": -2.51, "asymmetry": 0.07}}}, "structure": {"cell": {"a": 4.769, "b": 5.156, "c": 6.949}, "sites": [["Mg", "4e", 0, 0.25, 0.624], ["Ni", "4c", 0.25, 0.25, 0.25], ["Rh", "4a", 0, 0, 0]], "relaxed_in": "r²SCAN", "starting_structure": "a calculated one from the Alexandria database"}, "ground_state": {"method": "r²SCAN", "program": "our DFT code", "energy_above_hull_meV_per_atom": 62, "magnetic_order": "none"}, "notes_on_the_results": {"notes": ["At Ni and Rh, a coarser mesh of k-points may change the gradient by up to a quarter, or by 0.04 × 10²¹ V/m² where it is small.", "Where the asymmetry is near 1, Vzz's sign and axis say little."]}, "run_times": {"this_property": ["Our DFT code, r²SCAN single point with electric field gradients (6 atoms, 17×17×17 k-mesh): 18 s on 16 vCPUs (AMD EPYC).", "Our DFT code, r²SCAN single point with electric field gradients (6 atoms, 2,160 k-points): 35 s on 4 vCPUs (AMD EPYC).", "Together these used 7.1 vCPU-minutes."]}}